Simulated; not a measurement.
{"property": "binding energies and charge levels of a defect pair", "host": "In₀.₅Ga₀.₅As, with In and Ga in alternate (001) planes (the real alloy is mostly random)", "formula": "InGaAs2", "space_group": "P-4m2", "defect": "Si on a site of Ga next to Te on a site of As", "symbol": "Si_Ga–Te_As", "method": "The defects' values and the gaps are calculated by DFT, and not measured. The main ones are the hybrid HSE06's, with r²SCAN's beside them where those were obtained. The program is the DFT code, a plane-wave PAW code, at 420 eV, with one mean-value k-point in each supercell. In every functional the cell is held at r²SCAN's lattice, and the host's sites and the distances between them are r²SCAN's. At each charge r²SCAN relaxed many starts in the small cell (sites, bonds made or broken, spins and random moves), and the best of those in the main cell. HSE06 then relaxed the best few at the charges that might be stable, with further starts where a carrier might settle on one atom. In the main cell the lowest states' energies add r²SCAN's change from that k-point to a 2×2×2 mesh. Charged cells have Kumagai and Oba's correction (Phys. Rev. B 89, 195205), by our own code, with the static permittivity. Band edges are the perfect crystal's in the same functional, a hybrid's from a coarse mesh plus r²SCAN's change to a fine one, and they aren't shifted to the measured gap. As a check of the size, r²SCAN's lowest structures were relaxed again in the large cell. There is no spin–orbit coupling, dispersion term or vibrational energy. Each run's spin is collinear and fixed. Open shells with no net spin were tried only on dangling bonds in a covalent crystal, or where some moments had turned over by themselves. Holes on separate anions were mostly tried only with parallel spins, so their net spin is undecided.", "known_error": "Against 60 measured levels of pairs, most of them in Si and none a deep one in an oxide, this method's HSE06 missed by 0.09 eV on average and by at most 0.42, so close levels or spins may be in the wrong order, and 14 of the 60 came out metastable or at or beyond a band's edge. Against 18 measured binding energies HSE06 missed by 0.21 eV on average and by at most 0.74, nearly always binding too strongly. Other functionals' values weren't checked against measurements. Levels in wide-gap oxides and nitrides are probably less sure, since they move with the share of exact exchange. The large cell moved about 95% of r²SCAN's levels and bindings by 0.09 eV or less, though it tends to move a layered host's further. Searching 61 defects again, with three times the random moves, found a lower state in HSE06 for 5 of them, by 0.2 to 0.5 eV, and at 7 of 183 stable charges.", "definitions": "The two parts are nearest neighbours of their kinds of site, and an interstitial lies beside its partner or on an atom beside it. A binding energy is the separate parts' energy less the pair's, so it's positive where they attract. At a fixed charge the parts share it in the cheapest way that their counted states allow, which may leave a hole (h⁺) or an electron (e⁻) to the crystal. At a given Fermi level each has its own stable charge, and electrons come and go at that level. A neutral defect is the lowest of its neutral state and its charged ones with their carriers given to the crystal, at the band's edge or self-trapped. Each charge has the lowest sites, shape and spin that were found for it, so a level may join states on unlike sites. Levels are thermodynamic. Stable charges, structures and unlabelled values are HSE06's. A level at or just beyond an edge is of a localised state, and may lie inside the real gap, above all where HSE06's is too narrow. Another functional's values are for the same charges, from its own valence band, and may lie outside its own gap. They're left out where no such state was obtained in it, or its lowest isn't counted. A state isn't counted if a carrier has over 30% of its weight spread on the far half of the atoms, so shallow, hydrogen-like levels are missing, and such a donor or acceptor shows as charged across the gap. Nor is one in which the host breaks down at an extreme charge, by joining its anions with more holes than the parts bring or by further atoms leaving their sites, though most that have a milder charge's shape do count, as do most pairs with v_O at +2. Such states weren't searched in full. A state's energy is its cell's less the perfect cell's, with its electrons exchanged at the valence band's top and no reservoir for its atoms. Its nearest atoms are in Å from its middle. An atom's moment is the spin in its share of the cell, which can be a neighbour's dangling bond's. A small v is a vacancy.", "notes_with_values_in_HSE06_unless_they_name_another_method": [], "band_gap_eV": {"HSE06": 0.63, "r2SCAN": 0.29}, "binding_energies": {"at_fixed_charge": [{"reaction": "Si_Ga(+1) + Te_As(+1) → Si_Ga–Te_As(+2)", "binding_eV": {"HSE06": -0.46, "r2SCAN": -0.45, "r2SCAN_in_the_large_cell": -0.45}}], "by_fermi_level_in_HSE06": [{"fermi_level": "the valence band's top", "reaction": "Si_Ga(+1) + Te_As(+1) → Si_Ga–Te_As(+2)", "binding_eV": {"HSE06": -0.46}}, {"fermi_level": "mid-gap", "reaction": "Si_Ga(+1) + Te_As(+1) → Si_Ga–Te_As(+2)", "binding_eV": {"HSE06": -0.46}}, {"fermi_level": "the conduction band's bottom", "reaction": "Si_Ga(+1) + Te_As(+1) → Si_Ga–Te_As(+2)", "binding_eV": {"HSE06": -0.46}}], "between_neutral_defects_in_HSE06": {"binding_eV": {"HSE06": -0.46}, "with_their_carriers_in_the_crystal": ["Si_Ga–Te_As(+2)", "Si_Ga(+1)", "Te_As(+1)"]}, "further_apart_in_r2SCAN": {"charge": 2, "about": "Some pairings beyond nearest neighbours, on the nearest pair's kinds of site, each relaxed once at its spin, with no search. A negative energy means that it's bound more strongly.", "pairings": [{"sites_apart_Å": 4.84, "energy_above_the_nearest_pair_eV": {"r2SCAN": -0.22}}, {"sites_apart_Å": 5.01, "energy_above_the_nearest_pair_eV": {"r2SCAN": -0.24}}]}}, "stable_charges_in_HSE06": [2], "charge_transition_levels": [], "parts_alone": {"Si_Ga": {"stable_charges_in_HSE06": [1], "charge_transition_levels": []}, "Te_As": {"stable_charges_in_HSE06": [1], "charge_transition_levels": []}}, "states": [{"method": "HSE06, with r²SCAN's change to the finer mesh in its energy", "charge": 2, "stable_for_fermi_levels_eV": [0.0, 0.63], "net_spin_μB": 0, "structure": "One Te lies on a 4-fold site of As, with 1 Si at 2.61 Å, 1 Ga at 2.81 Å and 2 In at 2.90 Å. One Si lies on a 4-fold site of Ga, with 3 As at 2.38 to 2.39 Å and 1 Te at 2.61 Å. Those two atoms are 2.61 Å apart.", "energy_eV": {"HSE06": 1020.472}, "of_which_Kumagai_Oba_correction_eV": 0.362, "nearest_atoms": ["Te 0.00 1.08 0.72", "Si 0.00 -1.08 -0.72", "As 0.00 -2.98 0.71", "As -2.02 -0.94 -1.98", "As 2.02 -0.94 -1.98", "Ga 0.00 3.46 -0.79", "In 2.28 1.15 2.50", "In -2.28 1.15 2.50"]}, {"method": "HSE06, with r²SCAN's change to the finer mesh in its energy", "charge": 1, "stable_for_fermi_levels_eV": null, "net_spin_μB": 1, "structure": "One Te lies on a 4-fold site of As, with 1 Ga at 2.70 Å, 1 Si at 2.73 Å and 2 In at 2.85 Å. One Si lies on a 4-fold site of Ga, with 3 As at 2.39 to 2.42 Å and 1 Te at 2.73 Å. Those two atoms are 2.73 Å apart. Its largest moments, in μB, are 0.22 on Si and 0.11 on Te.", "energy_eV": {"HSE06": 1021.582}, "of_which_Kumagai_Oba_correction_eV": 0.108}], "search": {"charges_tried": [0, 1, 2, 3, 4], "r2SCAN_relaxations_in_the_small_cell": 224, "r2SCAN_relaxations_in_the_main_cell": 13, "HSE06_relaxations": 3}, "host_crystal": {"lattice": "relaxed in r²SCAN", "primitive_cell_Å": ["4.1527 0.0000 0.0000", "0.0000 4.1527 0.0000", "0.0000 0.0000 5.9236"], "atoms_Å": ["In 0.0000 0.0000 0.0000", "Ga 2.0764 2.0764 2.9618", "As 0.0000 2.0764 1.5987", "As 2.0764 0.0000 4.3249"], "static_permittivity_in_r2SCAN_xx_yy_zz": [13.7, 13.7, 13.3], "supercells": {"small": {"atoms": 64, "nearest_image_Å": 11.7}, "main": {"atoms": 216, "nearest_image_Å": 17.6, "matrix": [[3, -3, 0], [3, 3, 0], [0, 0, 3]], "k_point": [0.23, -0.23, -0.25]}, "large": {"atoms": 408, "nearest_image_Å": 24.2}}}, "run_times": ["search of many r²SCAN relaxations, four at a time, in the small cell, 9 runs (64 atoms): 1,474 to 2,707 s each on 16 vCPUs (AMD EPYC, Intel Xeon).", "r²SCAN relaxation, in the main cell, 16 runs: 7 to 23 s each on one H100.", "HSE06 band edges, in the primitive cell (4 atoms): 13 s on 32 vCPUs (AMD EPYC).", "r²SCAN band edges, in the primitive cell, 2 runs (4 atoms): 5 to 14 s each on 32 vCPUs (AMD EPYC).", "HSE06 relaxation, in the main cell, 4 runs: 20 to 56 s each on one H100.", "r²SCAN single point, in the main cell on 2×2×2 k-points, 11 runs: 12 to 26 s each on one H100.", "r²SCAN single point, in the main cell, 3 runs: 6 to 10 s each on one H100.", "r²SCAN relaxation, in the large cell, 2 runs: 15 to 19 s each on one H100."]}